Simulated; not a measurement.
{"formula": "Na2LiNpS4", "space_group": "P2/m", "property": "relaxed structure and formation energy", "method": {"name": "r²SCAN", "program": "dft", "known_error": "On compounds of Pa to Cm in our tests, with or without rVV10, it missed over 50 measured formation enthalpies by 0.07 to 0.08 eV per atom and 147 volumes by 2.2% on average."}, "notes": ["A learned potential took the relaxation's first steps, and DFT finished it. No distortion of lower symmetry was looked for, except any that an order of spins or orbitals brings, so the crystal may be unstable against one.", "The values with spin–orbit coupling rest on a further run, with no atom moved and the spins started along c. All the others leave it out. With Pa to Cm we haven't tested the coupling's effect on the formation energy against measurement, and it can differ much between functionals and between programs.", "The hull is built from a list of measured and predicted phases of these elements, in the same method. Most of those were relaxed by a learned potential and then loosely by DFT, which in a few left the potential's cell as it was.", "In our tests the cohesive energies of Th to Cm missed by up to 1 eV per atom.", "A label such as Na1 counts that element's sites, in the structure's order.", "The formation energy is relative to bcc Na, bcc Li, α-Np and orthorhombic S₈.", "Our list of phases has no other structure of this formula, so none was compared.", "A partly filled 5f shell has several states in r²SCAN, and a calculation can end in one that is up to 0.1 eV per atom above the lowest, with another gap and another ranking of the magnetic orders.", "The moments on neptunium are the spins alone, without the orbital moment, which opposes the spin and is usually as large or larger. The real moments on neptunium, and their order, may be quite different, or they may vanish.", "Neptunium has no stable isotope, so this crystal is radioactive.", "r²SCAN can choose the wrong magnetic order, or give one to a crystal that really has none."], "structure": {"cell": {"a": 6.562, "b": 3.98, "c": 6.846, "beta": 107.88}, "sites": [["Na", "1a", 0, 0, 0], ["Na", "1e", 0.5, 0.5, 0], ["Li", "1f", 0, 0.5, 0.5], ["Np", "1g", 0.5, 0, 0.5], ["S", "2m", 0.2588, 0, 0.7202], ["S", "2n", 0.2599, 0.5, 0.2771]], "relaxed_in": "r²SCAN", "before_relaxation": {"source": "a calculated one from the Alexandria database", "space_group": "P2/m", "cell": {"a": 6.571, "b": 3.973, "c": 6.911, "beta": 108.09}, "sites": [["Na", "1a", 0, 0, 0], ["Na", "1e", 0.5, 0.5, 0], ["Li", "1f", 0, 0.5, 0.5], ["Np", "1g", 0.5, 0, 0.5], ["S", "2m", 0.2567, 0, 0.7182], ["S", "2n", 0.2643, 0.5, 0.281]]}}, "values": {"formation_energy_eV_per_atom": -1.521, "energy_above_hull_meV_per_atom": 71, "cohesive_energy_eV_per_atom": 4.01, "band_gap_eV": 0.93, "gap_is_direct": true, "least_direct_gap_eV": 0.93, "density_g_per_cm3": 4.08, "volume_Å3_per_atom": 21.27, "magnetic_order": "antiferromagnetic", "kind_of_order_is_decided_in_this_method": true, "net_moment_μB_per_formula_unit": 0.0, "formation_energy_with_spin_orbit_eV_per_atom": -1.531, "band_gap_with_spin_orbit_eV": 0.83, "dimensions_of_bonding": 3, "is_polar": false, "nearest_neighbours_Å": {"Np–S": 2.5, "Li–S": 2.61, "Na–S": 2.81}, "neighbours": {"Na1": "6 S (4 at 2.91 and 2 at 2.92 Å) [NaS₆ octahedron, angles 85 to 95°]", "Na2": "6 S (2 at 2.81 and 4 at 2.88 Å) [NaS₆ octahedron, angles 82 to 98°]", "Li": "6 S (2 at 2.61 and 4 at 2.75 Å) [LiS₆ octahedron, angles 85 to 95°]", "Np": "6 S (2 at 2.50 and 4 at 2.70 Å) [NpS₆ octahedron, angles 85 to 95°]", "S1": "1 Np at 2.50 Å, 2 Li at 2.75 Å and 3 Na (2 at 2.88 and 1 at 2.92 Å)", "S2": "1 Li at 2.61 Å, 2 Np at 2.70 Å and 3 Na (1 at 2.81 and 2 at 2.91 Å)"}, "shortest_distances_of_other_pairs_Å": {"Na–Na": 3.84, "Li–Np": 3.84, "Na–Li": 3.95, "Na–Np": 3.95, "Li–Li": 3.98, "Np–Np": 3.98}, "lowest_mixture_of_other_formulas": [{"formula": "Na2NpS3", "space_group": "C2/m", "share_of_atoms": 0.75, "formation_energy_eV_per_atom": -1.746, "structure_is_by_analogy": true}, {"formula": "Li2S", "space_group": "Fm-3m", "share_of_atoms": 0.188, "formation_energy_eV_per_atom": -1.511, "structure_is_from": "the Materials Project"}, {"formula": "S", "share_of_atoms": 0.062}], "energy_above_that_mixture_meV_per_atom": 71}, "notes_on_the_results": {"notes": ["Through its 6 S, Na1 shares edges with 6 Na, 4 Li and 2 Np, and corners with 6 Np. Through its 6 S, Na2 shares edges with 6 Na, 2 Li and 4 Np, and corners with 6 Li. Through its 6 S, Li shares edges with 6 Na, 2 Li and 4 Np, and corners with 6 Na. Through its 6 S, Np shares edges with 6 Na, 4 Li and 2 Np, and corners with 6 Na.", "Its gap is called direct or indirect in the zone of the magnetic cell, which is twice as large as the crystal's primitive cell and folds its bands. r²SCAN puts the filled 5f levels of neptunium too high and the empty ones too low, so the real gap may be much wider than r²SCAN's."]}, "run_times": {"relaxation_and_ground_state": ["The learned potential PET-OMat, first guess at the structure, which DFT may not use (8 atoms): 12 s on 4 vCPUs (AMD EPYC).", "r²SCAN single point, 13 runs: from 18 s (8 atoms, 80 k-points, light settings) to 2.0 min (16 atoms, 40 k-points, spin-polarised, light settings) on 4 vCPUs, summing to 13 min.", "r²SCAN single point, 5 runs (spin-polarised): from 27 s (8 atoms, 240 k-points) to 41 s (8 atoms, 256 k-points) on 16 vCPUs (Intel Xeon), summing to 2.9 min.", "r²SCAN relaxation (8 atoms, 120 k-points, spin-polarised, 6 steps): 53 s on 16 vCPUs (Intel Xeon).", "r²SCAN single point with band energies, 3 runs (16 atoms, spin-polarised): from 19 s (40 k-points, bands at 12 k-points) to 82 s (120 k-points, bands at 129 k-points) on 16 vCPUs (Intel Xeon), summing to 2.6 min.", "r²SCAN+SOC single point with band energies (16 atoms, 40 k-points, bands at 12 k-points): 4.3 min on 16 vCPUs (Intel Xeon).", "Together these used 3.7 vCPU-hours."]}}